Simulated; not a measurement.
{"formula": "ZnBe2Se3", "space_group": "Cc", "property": "Seebeck coefficient against doping and temperature", "of": {"carriers": "holes"}, "method": {"name": "Boltzmann equation at a constant relaxation time, on r²SCAN's bands with spin–orbit coupling", "program": "The DFT code and BoltzTraP2 26.3.1"}, "notes": ["BoltzTraP2 interpolated the bands from 533 k-points that symmetry leaves distinct, and misses further points near the edges by about 1 meV.", "Each mass is that of one parabolic band with as many holes and the same conductivity or Seebeck coefficient.", "The values without an axis are for grains of all orientations side by side. In so low a symmetry the axes are the conductivity's principal ones, which are found anew at each doping and temperature.", "While one sign of carrier conducts, the coefficient depends on how the relaxation time changes with energy, and not on its length. The second set of values has scattering in proportion to the density of states, which in doped crystals missed measurements by more, nearly always falling short, and sometimes had the wrong sign.", "Doping only moves the Fermi level in the static crystal's bands, which is crude at 10²¹ per cm³. Phonon drag and polarons are left out, and whether the crystal can be so doped or so heated isn't calculated.", "The remaining notes are on the crystal's structure and ground state.", "The gap in r²SCAN is typically 20 to 30% too narrow, by our tests."], "caution": "Some of these results are doubtful; see the notes after them.", "values": {"net_doping_per_cm3": [1e+18, 1e+19, 1e+20, 1e+21], "seebeck_coefficient_microvolt_per_K": {"300 K": [491, 299, 134, 46], "600 K": [605, 408, 222, 90], "900 K": [672, 475, 283, 126]}, "seebeck_coefficient_with_scattering_by_density_of_states_microvolt_per_K": {"300 K": [398, 213, 80, 18], "600 K": [519, 324, 149, 39], "900 K": [587, 390, 202, 63]}, "seebeck_coefficient_by_axis_microvolt_per_K": {"best conducting": {"300 K": [473, 283, 129, 46], "600 K": [596, 400, 217, 88], "900 K": [667, 469, 279, 123]}, "second": {"300 K": [502, 309, 138, 47], "600 K": [610, 413, 225, 92], "900 K": [677, 479, 287, 130]}, "third": {"300 K": [510, 315, 139, 46], "600 K": [612, 414, 226, 88], "900 K": [675, 477, 284, 124]}}, "conductivity_over_relaxation_time_1e18_per_ohm_m_s": {"300 K": [0.043, 0.42, 4.0, 33], "600 K": [0.039, 0.39, 3.8, 32], "900 K": [0.036, 0.36, 3.5, 31]}, "conductivity_over_relaxation_time_by_axis_1e18_per_ohm_m_s": {"best conducting": {"300 K": [0.058, 0.56, 4.8, 38], "600 K": [0.047, 0.47, 4.4, 37], "900 K": [0.042, 0.42, 4.1, 36]}, "second": {"300 K": [0.038, 0.38, 3.8, 32], "600 K": [0.037, 0.37, 3.6, 32], "900 K": [0.035, 0.35, 3.4, 31]}, "third": {"300 K": [0.033, 0.33, 3.4, 29], "600 K": [0.033, 0.33, 3.2, 28], "900 K": [0.031, 0.31, 3.0, 27]}}, "fermi_level_below_the_valence_band_top_eV": {"300 K": [-0.07, -0.01, 0.08, 0.28], "600 K": [-0.22, -0.1, 0.04, 0.27], "900 K": [-0.39, -0.21, -0.02, 0.24]}, "conductivity_mass_in_electron_masses": {"300 K": [0.66, 0.66, 0.7, 0.85], "600 K": [0.73, 0.73, 0.75, 0.87], "900 K": [0.79, 0.79, 0.8, 0.9]}, "seebeck_mass_in_electron_masses": {"300 K": [0.98, 1.0, 1.1, 1.6], "600 K": [1.2, 1.2, 1.2, 1.6], "900 K": [1.3, 1.3, 1.4, 1.6]}, "highest_power_factor_over_relaxation_time_1e10_W_per_m_K2_s": {"300 K": 7.4, "600 K": 26, "900 K": 49}, "doping_at_that_power_factor_per_cm3": {"300 K": 2e+20, "600 K": 1e+21, "900 K": 1e+21}, "seebeck_coefficient_at_that_power_factor_microvolt_per_K": {"300 K": 107, "600 K": 90, "900 K": 126}, "with_a_coefficient_of_at_least_100_microvolt_per_K": {"highest_power_factor_over_relaxation_time_1e10_W_per_m_K2_s": {"600 K": 26}, "doping_at_that_power_factor_per_cm3": {"600 K": 8e+20}, "seebeck_coefficient_at_that_power_factor_microvolt_per_K": {"600 K": 101}}, "gap_of_these_bands_eV": 3.0}, "structure": {"cell": {"a": 6.517, "b": 11.322, "c": 6.505, "beta": 109.1}, "sites": [["Zn", "4a", 0, 0.0863, 0], ["Be", "4a", -0.0002, 0.4167, 0.0014], ["Be", "4a", 0.002, 0.2543, 0.502], ["Se", "4a", 0.1047, 0.4183, 0.3682], ["Se", "4a", 0.1349, 0.2621, 0.8701], ["Se", "4a", 0.1394, 0.0951, 0.3934]], "relaxed_in": "r²SCAN", "starting_structure": "a calculated one from the Alexandria database"}, "ground_state": {"method": "r²SCAN", "program": "dft", "energy_above_hull_meV_per_atom": 14, "magnetic_order": "none"}, "notes_on_the_results": {"notes": ["The bands have a gap of 3.00 eV, against a gap of 3.12 eV without spin–orbit coupling.", "Within 0.3 eV of their top, the valence bands have maxima at Γ (one valley) and at Γ (one valley, 0.03 eV lower).", "The highest power factor is sought among the dopings of 10¹⁷ to 10²¹ per cm³ that give the coefficient the carriers' own sign, and leave the Fermi level within 0.5 eV of the gap. At 600 and 900 K it is still rising at one of those limits. At 600 K its coefficient is under 100 μV/K in size, so the carriers' own conduction of heat would leave a poor thermoelectric."], "on_the_method": {"known_error": "In our only tests with gaps over 1 eV in r²SCAN, on three oxides and TiCoSb, whose gaps reach 2.2 eV, it fell short of all 14 measured coefficients, typically by a third."}}, "run_times": {"this_property": ["r²SCAN+SOC single point with band energies, 3 runs (12 atoms, 36 k-points): from 40 s (bands at 63 k-points) to 2.4 min (bands at 249 k-points) on 16 vCPUs (AMD EPYC), summing to 5.0 min.", "BoltzTraP2, band interpolation and Boltzmann transport (12 atoms, 18 bands, 533 irreducible k-points): 7 s on 4 vCPUs (AMD EPYC).", "BoltzTraP2, band interpolation and search for valleys (12 atoms, 18 bands, 533 irreducible k-points): 4 s on 4 vCPUs (AMD EPYC).", "Together these used 81 vCPU-minutes."]}}